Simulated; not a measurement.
{"formula": "Co3GaN", "space_group": "Pm-3m", "property": "magnetocrystalline anisotropy and orbital moments", "method": {"name": "r²SCAN with spin–orbit coupling, by second variation with a local stand-in for r²SCAN's exchange–correlation kernel in the spins' response", "program": "dft", "known_error": "We haven't tested its orbital moments against measurements."}, "notes": ["Orbital moments are means over a site's atoms, within atomic spheres, in second variation, and positive where parallel to the atom's spin.", "The finest k-mesh has 686 points, with 42 empty bands and a smearing of 0.1 eV.", "The remaining notes are on the crystal's structure and ground state.", "r²SCAN can give a metal moments that are too large, or that the real one lacks, and can choose the wrong order.", "r²SCAN puts the magnetic metals Cr, Fe and Co too low in energy beside many of their compounds, so this crystal's energy above the hull may be too high."], "structure": {"cell": {"a": 3.722}, "sites": [["Co", "3c", 0, 0.5, 0.5], ["Ga", "1a", 0, 0, 0], ["N", "1b", 0.5, 0.5, 0.5]], "relaxed_in": "r²SCAN", "starting_structure": "a calculated one from the Alexandria database"}, "values": {"anisotropy_constant_MJ_per_m3": null, "spin_magnetisation_T": 0.73, "orbital_moments_μB": {"spins along a": {"Co": 0.009, "N": 0.003}}}, "ground_state": {"method": "r²SCAN", "program": "dft", "energy_above_hull_meV_per_atom": 180, "magnetic_order": "ferromagnetic"}, "notes_on_the_results": {"notes": ["Spin–orbit coupling is added to the collinear state by second variation. In r²SCAN the spin moments within atomic spheres are Co 1.05, Ga −0.04, N 0.15 μB.", "The crystal and its order are cubic, so to second order in the coupling no direction is favoured. The fourth-order constant that is left isn't calculated. In a metal it is usually some hundredths of a MJ/m³, but can be much more where an atom has a large orbital moment."]}, "run_times": {"this_property": ["r²SCAN single point with force-theorem magnetic anisotropy (5 atoms, 686 k-points, spin-polarised): 16 s on 4 vCPUs (AMD EPYC)."]}}